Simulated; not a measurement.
{"formula": "Zn2VN3", "space_group": "Cmc2_1", "property": "point defect", "of": {"defect": "O on N's site", "site": ["N", "8b", 0.1524, 0.1803, 0.3869]}, "method": {"name": "r²SCAN supercell at one k-point, searched from several starting structures in PBEsol, corrected for its size, and set against HSE06's band edges", "program": "VASP 6.6.1, with our DFT code for the band edges and the permittivity, and pydefect 0.10.1 for the correction"}, "notes": ["Charges from +1 to −1 were calculated, in a supercell of 72 atoms whose images lie 9.5 Å apart. There, at one mean-value k-point, away from Γ, VASP relaxed eleven defect structures with PBEsol, and then, with r²SCAN, the best at each charge that the defect held. A relaxation stops, often at its first step in the second functional, once it is predicted to gain under 4 meV more in the first or 8 meV in the second, and that gain is counted. One that runs out of steps may have up to 50 meV left. The size correction (after Kumagai and Oba) uses a static permittivity of 14.6 to 17.3 by axis. Of two sites it is on the one that is lowest at a charge of +1, by 0.21 eV in PBEsol. Its other charges were started only there, and on another site its levels may differ.", "Only the nearest neighbours are listed, so longer bonds may be left out.", "The remaining notes are on the crystal's structure and ground state.", "The gap in r²SCAN is typically 20 to 30% too narrow, by our tests."], "caution": "Some of these results are doubtful; see the notes after them.", "structure": {"cell": {"a": 9.475, "b": 5.555, "c": 5.225}, "sites": [["Zn", "8b", 0.1665, 0.1642, 0], ["V", "4a", 0, 0.337, 0.4885], ["N", "4a", 0, 0.3548, 0.8453], ["N", "8b", 0.1524, 0.1803, 0.3869]], "relaxed_in": "r²SCAN", "starting_structure": "a calculated one from the Materials Project"}, "values": {"host_band_gap_eV": 2.35, "stable_charges": [1, 0], "further_charges_may_be_stable": true, "transition_levels": [{"charges": "+1/0", "above_valence_band_eV": 2.19, "below_conduction_band_eV": 0.16, "kind": "electron localised at the defect"}], "formation_energy_with_fermi_level_at_valence_band_top_eV": {"+1": -1.55, "0": 0.64}, "formation_energy_with_fermi_level_in_mid_gap_eV": -0.38, "growth_for_these_energies": {"chemical_potentials_from_elements_at_0_K_eV": {"O": -3.27, "N": -0.43}, "in_equilibrium_with": ["elemental Zn", "solid VN from the Materials Project", "solid ZnO from the Materials Project"]}, "unpaired_electrons": {"+1": 0, "0": 1}, "capture_of_a_carrier": {"charge_before": 0, "captures": "hole", "zero_phonon_line_eV": 2.19, "relaxation_energy_eV": 0.28, "mean_phonon_energy_meV": 86, "huang_rhys_factor": 3.2, "classical_barrier_to_nonradiative_capture_eV": 3.3, "emission_peak_if_radiative_eV": 1.91, "emission_width_at_300_K_eV": 0.38}}, "ground_state": {"method": "r²SCAN", "program": "our DFT code", "energy_above_hull_meV_per_atom": 0, "magnetic_order": "none"}, "notes_on_the_results": {"notes": ["Aligned by the mean electrostatic potential, HSE06's valence-band top lies 0.55 eV below r²SCAN's, and its conduction-band bottom 0.35 eV above r²SCAN's, whose gap is 1.44 eV with the supercell's settings. Unless it is said below, a deep level stays put while those edges move, so its depth changes by that edge's shift.", "At the level (+1/0) the electron is localised on a single V (one with 3 N and 1 O neighbours). Its energy is taken from the orbital that it fills, in the distorted cell with that orbital empty, since r²SCAN would spread it out, and moves with the conduction-band bottom from r²SCAN to HSE06. It isn't known whether the defect can turn negative, since no starting structure put a second electron into the first one's distortion.", "At a charge of +1, it has 1 V at 1.81 Å and 3 Zn at 2.09 to 2.13 Å, where N had 1 V at 1.77 Å and 3 Zn at 2.02 Å. At a charge of 0 the defect has the localised electron. 56% of its orbital is on one V, with 15% in all on two more V nearby. The first V's 3 bonds to N, of 1.75 to 1.84 Å, lengthen by between 0.02 and 0.05 Å, and its bond to O, of 1.81 Å, lengthens by 0.03 Å.", "By these energies the crystal can't form from N₂ at 1000 K and 1 bar (−1.03 eV for N), so the growth that needs the least of that gas is taken, whether or not it is the best.", "At a charge of 0 the defect can capture a hole from the valence-band top, which frees 2.19 eV. The atoms then move, by 0.7 amu^½ Å in mass-weighted distance, and give 0.28 eV to phonons, so the emission peaks at 1.91 eV. Of that relaxation, 0.12 eV is the correction for the cell's size, mostly for the ions' polarisation beyond it. The motion and its forces are only those within the cell. By the forces that set off that motion, the phonons' mean energy is 86 meV, and so the Huang–Rhys factor is 3.2. That makes the band 0.36 eV wide at half its height in the cold, and 0.38 eV at 300 K. The two states' parabolas cross 3.3 eV up, which is the classical barrier to capture without light. Any error in HSE06's gap passes into these energies. Stiff modes rule the phonons' mean energy, so the Huang–Rhys factor is a lower bound. In our tests in GaN, this method's emission peaks were 0.15 to 0.9 eV too low.", "At a charge of −1 the extra electrons spread widely from each of the search's usual starting structures that settled in PBEsol, whose conduction band lies too low. So four distorted starting structures were relaxed again at a k-point where that band lies 0.26 eV higher. None gave a settled structure with those electrons localised in the gap. A DX centre isn't ruled out.", "With the Fermi level less than 1.55 eV above the valence-band top its energy is below zero, so it would form until it had pushed the Fermi level back."], "on_the_method": {"known_error": "Twenty donors' levels were 0.15 eV from measured ones on average, but the seven deeper than 0.1 eV were 0.4 off and the worst 1.4; formation energies were 0.5 eV off for Schottky and Frenkel pairs, nearly all in halides, and a like calculation of neutral oxygen vacancies was 0.8 eV off."}}, "run_times": {"this_property": ["Our DFT code, r²SCAN single point (12 atoms, 72 k-points): 14 s on 4 vCPUs (Intel Xeon).", "Our DFT code, HSE06 single point with band energies (12 atoms, 5×5×5 k-mesh, bands at 5 k-points): 86 s on 16 vCPUs (AMD EPYC).", "Our DFT code, r²SCAN single point with band energies (12 atoms, 126 k-points, bands at 4 k-points): 11 s on 4 vCPUs (Intel Xeon 6975P-C).", "Our DFT code, r²SCAN DFPT Γ-point phonons, permittivity and Born charges with their ground state (12 atoms, 5×5×5 k-mesh, further k-points of its own for the field's response): 2.1 min on 4 vCPUs (Intel Xeon 6975P-C).", "pydefect, finite-size charge corrections, 13 runs: 2 to 3 s each on 4 vCPUs, summing to 29 s.", "Its runs, timed or not, include those on the perfect crystal, and any on an element, but not those behind its hull of competing phases."]}}